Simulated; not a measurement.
{"formula": "RbPuO4", "space_group": "P2_1/c", "property": "relaxed structure and formation energy", "method": {"name": "r²SCAN+U (U = 1 eV on Pu)", "program": "dft", "known_error": "On 18 oxides and halides of Np and Pu in our tests, each left out of the fit of its elements' energies, it missed measured formation enthalpies by 0.04 eV per atom on average, but, partly against estimated enthalpies, it put some halides 0.05 to 0.27 too low."}, "notes": ["A learned potential took the relaxation's first steps, and DFT finished it. No distortion of lower symmetry was looked for, except any that an order of spins or orbitals brings, so the crystal may be unstable against one.", "The values with spin–orbit coupling rest on a further run, with no atom moved and the spins started along c. All the others leave it out.", "The hull is built from a list of measured and predicted phases of these elements, in the same method. Most of those were relaxed by a learned potential and then loosely by DFT, which in a few left the potential's cell as it was.", "The energies of the metals with a U, and of O₂, F₂ and Cl₂, each have a shift that is fitted to measured formation enthalpies.", "The density takes Pu's mass number as 244.", "A label such as Pu1 counts that element's sites, in the structure's order.", "The formation energy is relative to bcc Rb, Pu's fitted energy and O₂'s fitted energy.", "The moments on plutonium are the spins alone, without the orbital moment, which opposes the spin and is usually as large or larger. The real moments on plutonium, and their order, may be quite different, or they may vanish.", "Plutonium has no stable isotope, so this crystal is radioactive.", "The formation energy isn't corrected for spin–orbit coupling.", "In our tests on NpO₂ and PuO₂, the gap in r²SCAN+U was 0.9 to 1.4 eV too narrow (against the measured gaps in McCleskey et al., J. Appl. Phys. 113, 013515, 2013).", "With spin–orbit coupling a gap in r²SCAN+U is usually too narrow, so it needn't be nearer the real one than the gap without.", "r²SCAN+U can choose the wrong magnetic order, or give one to a crystal that really has none."], "caution": "Some of these results are doubtful; see the notes after them.", "structure": {"cell": {"a": 6.103, "b": 8.124, "c": 8.203, "beta": 91.08}, "sites": [["Rb", "4e", 0.4831, 0.2041, 0.2468], ["Pu", "2a", 0, 0, 0], ["Pu", "2c", 0, 0, 0.5], ["O", "4e", 0.0933, 0.5197, 0.2273], ["O", "4e", 0.1121, 0.2248, 0.0037], ["O", "4e", 0.2719, 0.5718, 0.5517], ["O", "4e", 0.273, 0.5543, 0.9399]], "relaxed_in": "r²SCAN+U (U = 1 eV on Pu)", "before_relaxation": {"source": "a guess, made by putting other elements into another crystal's structure, and relaxing or resizing it with learned potentials", "space_group": "P2_1/c", "cell": {"a": 6.216, "b": 8.099, "c": 8.156, "beta": 90.91}, "sites": [["Rb", "4e", 0.4838, 0.2028, 0.2432], ["Pu", "2a", 0, 0, 0], ["Pu", "2c", 0, 0, 0.5], ["O", "4e", 0.0967, 0.5194, 0.2279], ["O", "4e", 0.1123, 0.2255, 0.0056], ["O", "4e", 0.2674, 0.5767, 0.5551], ["O", "4e", 0.2692, 0.5552, 0.9339]]}}, "values": {"formation_energy_eV_per_atom": -2.346, "energy_above_hull_meV_per_atom": 12, "band_gap_eV": 1.95, "gap_is_direct": true, "least_direct_gap_eV": 1.95, "density_g_per_cm3": 6.43, "volume_Å3_per_atom": 16.94, "magnetic_order": "ferrimagnetic", "kind_of_order_is_decided_in_this_method": true, "net_moment_μB_per_formula_unit": 0.0, "band_gap_with_spin_orbit_eV": 1.12, "dimensions_of_bonding": 3, "is_polar": false, "nearest_neighbours_Å": {"Pu–O": 1.8, "Rb–O": 2.86}, "neighbours": {"Rb": "10 O at 2.86 to 3.50 Å [1 more O at 3.83 Å]", "Pu1 and Pu2": "6 O (4 at 1.80 to 1.95 and 2 at 2.32 to 2.34 Å) [PuO₆ octahedron, uneven bonds]", "O1": "2 Pu at 1.95 and 2.32 Å (148° apart) and 2 Rb at 2.99 and 3.50 Å", "O2": "2 Pu at 1.95 and 2.34 Å (142° apart) and 2 Rb at 2.99 and 3.18 Å", "O3 and O4": "1 Pu at 1.80 Å and 3 Rb at 2.86 to 3.19 Å"}, "shortest_distances_of_other_pairs_Å": {"Rb–Pu": 3.91}, "lowest_mixture_of_other_formulas": [{"formula": "Rb2Pu2O7", "space_group": "P-1", "share_of_atoms": 0.917, "formation_energy_eV_per_atom": -2.572, "structure_is_by_analogy": true}, {"formula": "O2", "share_of_atoms": 0.083}], "energy_above_that_mixture_meV_per_atom": 12}, "notes_on_the_results": {"notes": ["Through its 6 O, each Pu shares corners with 4 Pu (Pu–O–Pu 142 to 148°). That count leaves out Rb.", "Another structure of this formula, one from Alexandria in space group C2/c, lies 17 meV per atom above the crystal.", "The relaxed crystal is itself among the listed phases, one built by analogy with a form of BaNpO₄.", "Its opposed Pu moments are equal, as in an antiferromagnet, and it counts as ferrimagnetic only because no symmetry relates their sites.", "Occupations of the f shells' natural orbitals, out of 1 for each spin, with U = 1 eV on Pu: Pu1, majority 0.99, 0.64, 0.53, 0.30, 0.26, 0.25, 0.18 and minority 0.58, 0.38, 0.26, 0.23, 0.19, 0.17, 0.00; Pu2, majority 0.99, 0.64, 0.53, 0.30, 0.26, 0.25, 0.18 and minority 0.58, 0.38, 0.26, 0.23, 0.19, 0.17, 0.00. These 5f orbitals are found without spin–orbit coupling, which would mix them, so the real states are combinations of them.", "The electrons with a U may settle in several states, and this is the lowest that a search found in this cell.", "The band gap is direct, at Γ. Both edges of the gap belong to the spin of the negative moments."]}, "run_times": {"relaxation_and_ground_state": ["The learned potential PET-OMat, first guess at the structure, which DFT may not use (24 atoms): 10 s on 4 vCPUs (AMD EPYC).", "r²SCAN+U single point, 8 runs (24 atoms): from 47 s (16 k-points, spin-polarised, light settings) to 2.0 min (24 k-points, spin-polarised) on 4 vCPUs, summing to 10 min.", "r²SCAN+U single point, 25 runs (spin-polarised): from 20 s (24 atoms, 24 k-points, light settings) to 1.9 min (24 atoms, 24 k-points) on 16 vCPUs, summing to 21 min.", "r²SCAN+U search for the lowest filling of the orbitals, 2 runs (24 atoms, 8 k-points, spin-polarised, light settings): 41 s to 1.9 min each on 4 vCPUs (Intel Xeon).", "r²SCAN+U relaxation (24 atoms, 24 k-points, spin-polarised, 8 steps): 82 s on 16 vCPUs (AMD EPYC).", "r²SCAN+U single point with band energies, 3 runs (24 atoms, spin-polarised): from 24 s (16 k-points, bands at 12 k-points) to 64 s (120 k-points, bands at 47 k-points) on 16 vCPUs (AMD EPYC), summing to 2.4 min.", "r²SCAN+U+SOC single point with band energies, 2 runs (24 atoms, 16 k-points): 2.1 min (bands at 12 k-points) and 41 min (with a search for the band edges over many further k-points) on 16 vCPUs.", "Together these used 19 vCPU-hours."]}}